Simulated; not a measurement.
{"formula": "CsAgOsCl6", "space_group": "C2", "property": "magnetic ground state among collinear orders", "method": {"name": "r²SCAN+rVV10", "program": "dft", "known_error": "On insulators without a U in our tests, it told rightly whether a magnet has a net moment or is an antiferromagnet in 124 of 135, missed measured ordered moments by 0.4 μB on average, and gave an order to 9 of 22 that really have none. Its competing phases and elements may have used any of our builds. Put on one zero, their energies agreed within 0.13 meV per atom in nine of ten, but about one magnetic run in fifty ended in another state."}, "notes": ["The moments are spins alone, and a site's is that within a sphere whose radius is about 0.4 of its atom's shortest bond. That holds only a third to three quarters of a 4d or 5d ion's spin.", "A label such as Cl1 counts that element's sites, in the structure's order.", "The values with spin–orbit coupling rest on a further run, with no atom moved and the spins started along c. All the others leave it out.", "Without a U, the gap in r²SCAN+rVV10 of a compound with moments on an open d shell can be several times too narrow.", "The magnetic orders were compared without spin–orbit coupling, which is strong on Os, and can change which is lowest."], "caution": "Some of these results are doubtful; see the notes after them.", "structure": {"cell": {"a": 7.003, "b": 10.964, "c": 7.388, "beta": 92.65}, "sites": [["Cs", "2a", 0, 0, 0], ["Ag", "2b", 0, 0.6971, 0.5], ["Os", "2b", 0, 0.3334, 0.5], ["Cl", "4c", 0.1516, 0.4866, 0.6701], ["Cl", "4c", 0.1681, 0.1877, 0.6734], ["Cl", "4c", 0.2466, 0.3258, 0.294]], "relaxed_in": "r²SCAN+rVV10", "starting_structure": "a calculated one from the Alexandria database"}, "values": {"magnetic_order": "antiferromagnetic", "kind_of_order_is_decided_in_this_method": true, "net_moment_μB_per_formula_unit": 0.0, "site_moments_μB": {"Os": [1.15, -1.15], "Cl1": [0.05, -0.05], "Cl3": [0.03, -0.03], "Cl2": [0.05, -0.05]}, "with_spin_orbit": {"sizes_of_spin_moments_μB": {"Os": 1.06}}, "without_it_on_the_same_k_points": {"sizes_of_spin_moments_μB": {"Os": 1.15}}, "list_of_orders_from_another_structure_or_filling": [{"order": "spins opposed in none of the Os–Os pairs at 6.70 Å and all at 7.40 Å", "energy_meV_per_magnetic_atom": -0.3}, {"order": "spins opposed in none of the Os–Os pairs at 6.70 Å and half at 7.40 Å", "energy_meV_per_magnetic_atom": -0.2}, {"order": "parallel spins", "energy_meV_per_magnetic_atom": 0}, {"order": "the ground state's order (spins opposed in 2/3 of the Os–Os pairs at 6.70 Å and half at 7.40 Å)", "energy_meV_per_magnetic_atom": 2.9}]}, "ground_state": {"method": "r²SCAN+rVV10", "program": "dft", "energy_above_hull_meV_per_atom": 81}, "notes_on_the_results": {"notes": ["By their coarse meshes of k-points, the list's energies can be several meV off.", "The runs in the list of orders had another structure, spin state or filling of the orbitals than the ground state, so their energies don't measure the coupling of its spins.", "The crystal's relaxation began in space group P312 with 9 atoms in the primitive cell, and didn't keep that symmetry.", "Spins are opposed in all of the Os–Os pairs at 6.50 Å and in none at 7.00 Å. With its spins parallel, the net moment is 2.00 μB per formula unit, which counts the spin outside the spheres too.", "This is the lowest state found from seven collinear starts. The list's distances and energies, per Os, are from rougher runs with fewer k-points, on the structure to which parallel spins first relaxed. With the two compared states relaxed and with the full k-points, this state lies 7.8 meV per Os below parallel spins. The order that is lowest in the list ends 29 meV per Os above this one. It seems to lack the change of structure that this one has. So that difference may be no coupling of the spins, and the pattern of the opposed spins is in doubt. The list leaves out further states, from +4.7 up.", "This order ends lower than in the list, after a relaxation that strains the crystal by up to 5.7% and shifts atoms by up to 0.31 Å.", "Parallel spins gain 21 meV per Os by a distortion that changes the crystal's symmetry, to which an opposed order led, and the comparison allows for that."]}}